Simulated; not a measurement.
{"formula": "CaSiO3", "space_group": "C2/c", "property": "refractive index and optical absorption", "method": {"name": "r²SCAN by independent particles, moved to HSE06's gap, without excitons, local fields, phonons or spin–orbit coupling", "program": "dft", "known_error": "In our tests on 54 crystals with direct gaps over 1.2 eV, it missed the refractive index measured below the gap by 3% on average, while Abbe numbers were about a quarter too high, and absorption near the edge was often only half the measured."}, "notes": ["The onsets share the error of HSE06's gap. In our tests on 19 crystals other than halides to which it gave over 6 eV, HSE06 missed the measured gap, mostly an edge of absorption, by 0.65 eV on average, and was usually too narrow.", "The remaining notes are on the crystal's structure and ground state.", "A crystal with this formula and space group has been made, but this one began from another, predicted structure, and needn't have the same arrangement of atoms.", "The gap in r²SCAN is typically 20 to 30% too narrow, by our tests."], "caution": "The crystal's structure or ground state is in some doubt; see the notes after the results.", "values": {"refractive_index_at_long_wavelengths": 1.66, "electronic_permittivity": 2.74, "refractive_index_at_589_nm": 1.67, "refractive_index_at_589_nm_by_polarisation": {"at 35° from a": 1.65, "along b": 1.67, "at 49° from c": 1.69}, "birefringence_at_long_wavelengths": 0.039, "birefringence_at_589_nm": 0.04, "abbe_number": 68, "onset_of_direct_absorption_at_1_per_μm_eV": 6.96, "onset_above_band_gap_eV": 0.37, "onset_of_direct_absorption_at_10_per_μm_eV": 8.17, "direct_absorption_at_589_nm_per_μm": 0, "efficiency_of_an_ideal_solar_cell_0.5_μm_thick_by_direct_absorption_percent": 0.0}, "measured": ["Measured on CaSiO3 (phase not stated): refractive index 1.62.", "Measured on CaSiO3 (pseudowollastonite, C2/c): refractive index 1.61 (at 589 nm, in the basal plane).", "Measured on CaSiO3 (wollastonite, P-1): refractive index 1.632 (at 589 nm, single listed value).", "Measured on CaSiO3 (pseudowollastonite (α)): refractive index 1.61 (at 589 nm, in the basal plane).", "Measured on CaSiO3 (wollastonite, P-1): size of the birefringence 0.014 (at 589 nm, gamma minus alpha).", "Measured on CaSiO3 (wollastonite, P-1): size of the birefringence 0.014 (single crystal, at 589 nm).", "Measured on CaSiO3 (wollastonite, triclinic, P-1): size of the birefringence 0.014 (at 589 nm, natural mineral)."], "structure": {"cell": {"a": 10.131, "b": 9.532, "c": 5.335, "beta": 104.09}, "sites": [["Ca", "4e", 0, 0.0974, 0.25], ["Ca", "4e", 0, 0.6941, 0.25], ["Si", "8f", 0.2118, 0.4098, 0.2503], ["O", "8f", 0.1254, 0.0996, 0.671], ["O", "8f", 0.1319, 0.2686, 0.1594], ["O", "8f", 0.1565, 0.4807, 0.4955]], "relaxed_in": "r²SCAN", "starting_structure": "a calculated one from the Alexandria database"}, "ground_state": {"method": "r²SCAN", "program": "dft", "energy_above_hull_meV_per_atom": 41, "magnetic_order": "none"}, "notes_on_the_results": {"notes": ["Every transition is moved up by 1.06 eV, which makes the least direct gap 6.59 eV, as in HSE06. That is also its band gap.", "The transition across r²SCAN's least direct gap, at Γ, is weak: its Kane energy 2|p|²/m is 0.74 eV, as a mean over polarisations. The first transition at that point whose mean Kane energy is 1 eV or more lies 1.04 eV higher.", "Direct absorption that is under 1 per μm, but can still matter in a thick piece, begins at the least direct gap of 6.59 eV.", "Some polarisation reaches 1 per μm at 6.64 eV, and at 7.39 eV all of them do, a spread of 0.75 eV. The first polarisation lies at 34° from c and the last along b, 90° apart.", "Up to 14 eV, the mean ε₂, smoothed by 0.1 eV, has peaks of 3.3 at 10.4 eV and 3.3 at 12.4 eV.", "The remaining notes are on the crystal's structure and ground state.", "The crystal lies 41 meV per atom above another structure of this formula, a measured one (COD 9005777) in space group P-1."]}, "run_times": {"this_property": ["HSE06 single point with band energies (20 atoms, 24 k-points, bands at 5 k-points): 16 s on 16 vCPUs (AMD EPYC).", "r²SCAN single point with independent-particle optics (20 atoms, 75 k-points, 144 bands, k·p interpolation between the k-points): 80 s on 4 vCPUs (AMD EPYC).", "r²SCAN single point with independent-particle optics (20 atoms, 75 k-points, 1 k-point for the optics, 60 empty bands): 23 s on 4 vCPUs (AMD EPYC).", "Together these used 11 vCPU-minutes."]}}